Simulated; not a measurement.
{"formula": "LaSc2Mg3", "space_group": "P4/mmm", "property": "plasma frequency and Fermi velocity", "method": {"name": "r²SCAN", "program": "The DFT code and BoltzTraP2 26.3.1", "known_error": "In our tests on 28 metals, its plasma frequencies missed the measured ones by 13% in the median and were mostly too high, most of all in the magnets Fe and FeSn, at 1.7 and 2.6 times the measured."}, "notes": ["BoltzTraP2 interpolated the bands from 480 irreducible k-points. The sums over the Fermi surface are at 300 K, without spin–orbit coupling. The plasma frequency is Drude's, unscreened. All electrons are taken to have one mean free path λ, which isn't calculated. Correlations that make electrons heavier are left out.", "These are the figures of the magnetic order that is given, and can change much with that order."], "caution": "The crystal's structure or ground state is in some doubt; see the notes after the results.", "values": {"plasma_frequency_eV": 2.66, "rms_fermi_velocity_1e5_m_per_s": 2.83, "resistivity_times_mean_free_path_1e-16_ohm_m2": 21.8, "lowest_plasma_frequency_eV": 2.1, "highest_plasma_frequency_eV": 2.91, "resistivity_times_mean_free_path_along_best_axis_1e-16_ohm_m2": 18.2, "resistivity_times_mean_free_path_along_worst_axis_1e-16_ohm_m2": 36.8}, "structure": {"cell": {"a": 3.556, "c": 12.256}, "sites": [["La", "1a", 0, 0, 0], ["Sc", "2g", 0, 0, 0.3532], ["Mg", "1d", 0.5, 0.5, 0.5], ["Mg", "2h", 0.5, 0.5, 0.198]], "relaxed_in": "r²SCAN", "starting_structure": "a calculated one from the Alexandria database"}, "ground_state": {"method": "r²SCAN", "program": "dft", "energy_above_hull_meV_per_atom": 49, "magnetic_order": "antiferromagnetic"}, "notes_on_the_results": {"notes": ["The plasma frequency is 2.91 eV in the ab plane and 2.10 along c, with a root mean square of 2.66. On their own k-mesh, these sums have 0.87 states per eV and atom at the Fermi level.", "The resistivity times λ is 18.2 × 10⁻¹⁶ Ω m² in the ab plane and 36.8 along c, with a harmonic mean of 21.8.", "The remaining notes are on the crystal's structure and ground state.", "DFT often gives a metal weak moments that the real one lacks, so this one's may not be real."]}, "run_times": {"this_property": ["r²SCAN single point with band energies, 7 runs (12 atoms, 288 k-points, spin-polarised): from 24 s (bands at 42 k-points) to 56 s (bands at 320 k-points) on 16 vCPUs (AMD EPYC), summing to 4.8 min.", "BoltzTraP2, band interpolation and Boltzmann transport, 4 runs (12 atoms, 24 bands): from 8 s (42 irreducible k-points) to 10 s (200 irreducible k-points) on 4 vCPUs (AMD EPYC), summing to 35 s.", "Together these used 78 vCPU-minutes."]}}